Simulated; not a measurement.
{"formula": "Ag6HfF12", "space_group": "R-3", "property": "phonon spectrum", "method": {"name": "harmonic phonons by finite displacements in r²SCAN", "program": "The DFT code for the forces and phonopy 4.13 for the interpolation, with our own scripts for the force constants and sums", "known_error": "In our tests on crystals that r²SCAN makes magnetic metals, the highest optical frequency at Γ, without any longitudinal shift, was typically 4% from the measured one and at worst 19% (12 crystals), but it gave a stable ferromagnet (hcp Co) a large imaginary mode in two programs."}, "notes": ["The force constants are from frozen waves at 4 distinct wavevectors, on a superlattice that is at least 13 Å across. The softest waves were calculated again with more k-points.", "The electrons are smeared by 0.15 eV, which weakens any anomaly that comes from the Fermi surface.", "The sums over the modes are given whether or not the crystal survives to each temperature, and leave out anharmonicity, thermal expansion, the electrons' part and the spins' part.", "The k-points can move a metal's low modes far: in our tests a denser mesh raised one by half in one metal, and made a large imaginary one real in another.", "The spectrum is that of this magnetic state, and weak moments that the real metal lacks could hide an instability.", "An instability that the Fermi surface causes between the calculated wavevectors could be missed, as could a weak one to a uniform strain.", "The Debye temperature is that of a Debye spectrum with the same mean frequency, and can lie far from the usual one, which rests on the sound waves.", "The dispersion's lines are in the reciprocal axes of the conventional cell, and run from Γ up to the wave that doubles the primitive cell. A point with * is interpolated, which is least sure for the lowest branches, and can make a real mode imaginary.", "Wavevectors q are in the reciprocal axes of the conventional cell. After ≡ comes the shortest equivalent one.", "The values leave out spin–orbit coupling.", "The remaining notes are on the crystal's structure and ground state.", "Without a U, r²SCAN can turn an insulating oxide or halide with moments into a metal.", "r²SCAN can give a metal moments that are too large, or that the real one lacks, and can choose the wrong order."], "caution": "Some of these results are doubtful; see the notes after them.", "values": {"has_imaginary_modes": null, "highest_frequency_cm-1": 591, "optical_frequencies_at_gamma_cm-1": [47, 54, 55, 55, 56, 56, 64, 64, 68, 68, 70, 76, 82, 82, 94, 98, 98, 107, 108, 110, 110, 123, 128, 128, 133, 153, 153, 156, 156, 162, 178, 191, 192, 192, 196, 196, 209, 209, 227, 227, 231, 239, 244, 285, 285, 323, 323, 363, 436, 448, 448, 485, 485, 591], "frequencies_at_zone_boundary_cm-1": {"q = (0, 0, 3/2) ≡ (0, 1, 1/2)": [17, 28, 37, 37, 48, 48, 53, 53, 54, 58, 65, 65, 68, 68, 73, 81, 89, 89, 95, 95, 101, 109, 128, 128, 130, 130, 130, 139, 139, 147, 159, 160, 160, 176, 176, 183, 197, 206, 206, 208, 208, 211, 222, 222, 230, 262, 295, 295, 327, 327, 362, 463, 464, 464, 470, 470, 587], "q = (0, 1/2, 1) ≡ (1/2, 1/2, 0)": [25, 35, 41, 42, 43, 47, 48, 57, 59, 59, 68, 70, 70, 75, 75, 79, 82, 92, 97, 98, 106, 108, 115, 117, 121, 129, 130, 139, 153, 154, 159, 160, 163, 177, 178, 188, 191, 194, 202, 208, 214, 220, 221, 225, 236, 253, 283, 290, 331, 345, 349, 444, 464, 464, 469, 480, 589], "q = (1/2, 0, 1/2)": [27, 33, 34, 41, 47, 50, 51, 55, 56, 61, 61, 68, 72, 74, 75, 81, 82, 91, 97, 101, 108, 113, 119, 123, 124, 127, 131, 136, 140, 145, 149, 156, 159, 182, 182, 192, 195, 197, 198, 205, 209, 224, 227, 229, 237, 245, 278, 289, 332, 341, 350, 440, 448, 464, 475, 485, 590]}, "dispersion_cm-1": {"(ζ, 0, 0)": {"ζ = 0": [0, 0, 0, 47, 54, 55, 55, 56, 56, 64, 64, 68, 68, 70, 76, 82, 82, 94, 98, 98, 107, 108, 110, 110, 123, 128, 128, 133, 153, 153, 156, 156, 162, 178, 191, 192, 192, 196, 196, 209, 209, 227, 227, 231, 239, 244, 285, 285, 323, 323, 363, 436, 448, 448, 485, 485, 591], "ζ = 3/4*": [30, 32, 35, 38, 47, 50, 51, 54, 61, 62, 66, 68, 71, 71, 76, 82, 87, 90, 96, 99, 102, 110, 112, 118, 122, 128, 131, 142, 151, 152, 159, 162, 164, 177, 181, 184, 186, 195, 201, 207, 211, 218, 223, 227, 235, 257, 286, 291, 330, 333, 358, 450, 453, 464, 474, 480, 589], "ζ = 3/2": [25, 35, 41, 42, 43, 47, 48, 57, 59, 59, 68, 70, 70, 75, 75, 79, 82, 92, 97, 98, 106, 108, 115, 117, 121, 129, 130, 139, 153, 154, 159, 160, 163, 177, 178, 188, 191, 194, 202, 208, 214, 220, 221, 225, 236, 253, 283, 290, 331, 345, 349, 444, 464, 464, 469, 480, 589]}, "(ζ, ζ, 0)": {"ζ = 0": [0, 0, 0, 47, 54, 55, 55, 56, 56, 64, 64, 68, 68, 70, 76, 82, 82, 94, 98, 98, 107, 108, 110, 110, 123, 128, 128, 133, 153, 153, 156, 156, 162, 178, 191, 192, 192, 196, 196, 209, 209, 227, 227, 231, 239, 244, 285, 285, 323, 323, 363, 436, 448, 448, 485, 485, 591], "ζ = 1/3*": [23, 27, 38, 43, 46, 49, 51, 53, 58, 64, 66, 69, 70, 72, 74, 80, 84, 91, 97, 98, 106, 109, 114, 118, 120, 123, 130, 137, 152, 154, 159, 163, 163, 179, 180, 185, 192, 194, 200, 205, 214, 221, 225, 228, 235, 249, 282, 286, 338, 340, 348, 443, 455, 459, 477, 482, 589], "ζ = 1/2": [25, 35, 41, 42, 43, 47, 48, 57, 59, 59, 68, 70, 70, 75, 75, 79, 82, 92, 97, 98, 106, 108, 115, 117, 121, 129, 130, 139, 153, 154, 159, 160, 163, 177, 178, 188, 191, 194, 202, 208, 214, 220, 221, 225, 236, 253, 283, 290, 331, 345, 349, 444, 464, 464, 469, 480, 589]}, "(0, 0, ζ)": {"ζ = 0": [0, 0, 0, 47, 54, 55, 55, 56, 56, 64, 64, 68, 68, 70, 76, 82, 82, 94, 98, 98, 107, 108, 110, 110, 123, 128, 128, 133, 153, 153, 156, 156, 162, 178, 191, 192, 192, 196, 196, 209, 209, 227, 227, 231, 239, 244, 285, 285, 323, 323, 363, 436, 448, 448, 485, 485, 591], "ζ = 3/4*": [29, 29, 39, 43, 48, 48, 54, 54, 59, 63, 63, 68, 69, 69, 81, 85, 89, 89, 102, 102, 106, 109, 116, 116, 122, 131, 131, 135, 144, 144, 157, 157, 164, 182, 186, 186, 186, 195, 195, 208, 208, 216, 226, 226, 239, 258, 289, 289, 326, 326, 362, 449, 453, 453, 480, 480, 589], "ζ = 3/2": [17, 28, 37, 37, 48, 48, 53, 53, 54, 58, 65, 65, 68, 68, 73, 81, 89, 89, 95, 95, 101, 109, 128, 128, 130, 130, 130, 139, 139, 147, 159, 160, 160, 176, 176, 183, 197, 206, 206, 208, 208, 211, 222, 222, 230, 262, 295, 295, 327, 327, 362, 463, 464, 464, 470, 470, 587]}}, "density_of_states": {"bin_width_cm-1": 40, "percent_of_modes": [6, 21, 15, 14, 12, 12, 2, 3, 5, 0, 0, 7, 2, 0, 2]}, "mean_frequency_cm-1": 179, "mean_frequency_by_element_cm-1": {"Ag": 99, "Hf": 150, "F": 221}, "debye_temperature_of_the_mean_frequency_K": 344, "widest_gap_cm-1": 102, "branch_groups": [{"branches": 33, "range_cm-1": [0, 165], "kinetic_energy_percent": {"Ag": 49, "F": 45}}, {"branches": 13, "range_cm-1": [176, 263], "kinetic_energy_percent": {"F": 88}}, {"branches": 2, "range_cm-1": [278, 295], "kinetic_energy_percent": {"F": 81, "Ag": 19}}, {"branches": 3, "range_cm-1": [323, 363], "kinetic_energy_percent": {"F": 84, "Ag": 16}}, {"branches": 5, "range_cm-1": [436, 485], "kinetic_energy_percent": {"F": 91}}, {"branches": 1, "range_cm-1": [587, 591], "kinetic_energy_percent": {"F": 100}}], "zero_point_energy_meV_per_atom": 33.3, "vibrational_free_energy_meV_per_atom": {"50 K": 32, "100 K": 27, "200 K": 4, "298 K": -29, "600 K": -172, "1000 K": -420}, "vibrational_entropy_J_per_K_mol_atoms": {"50 K": 6.1, "100 K": 14.8, "200 K": 27.7, "298 K": 36.5, "600 K": 53.1, "1000 K": 65.7}, "isochoric_heat_capacity_J_per_K_mol_atoms": {"50 K": 9.1, "100 K": 15.8, "200 K": 21.1, "298 K": 22.9, "600 K": 24.4, "1000 K": 24.7}, "isochoric_specific_heat_at_298_K_J_per_g_K": 0.413, "mean_on_site_force_constant_N_per_m": {"Ag": 92, "Hf": 437, "F": 76}, "rms_displacement_along_one_axis_at_298_K_Å": null, "rms_displacement_along_one_axis_at_0_K_Å": null, "rms_displacement_by_axis_at_298_K_Å": null}, "structure": {"cell": {"a": 10.19, "c": 9.684}, "sites": [["Ag", "18f", 0.0374, 0.2461, 0.6449], ["Hf", "3a", 0, 0, 0], ["F", "18f", 0.0172, 0.2312, 0.3974], ["F", "18f", 0.049, 0.1815, 0.8838]], "relaxed_in": "r²SCAN", "starting_structure": "a calculated one from the Alexandria database"}, "ground_state": {"method": "r²SCAN", "program": "dft", "energy_above_hull_meV_per_atom": 28, "magnetic_order": "ferromagnetic"}, "notes_on_the_results": {"notes": ["The zone's boundary is listed only where a wave doubles the cell. The softest mode there has 76% of its kinetic energy on F and 24% on Ag. F moves furthest.", "A mode at Γ or on the zone's boundary is too soft, beside the calculation's noise, to be sure of its frequency or that it's real, so the displacements are unsettled and may be far off, and the sums at 50 to 200 K are less sure than the rest.", "It's calculated as a metal, without LO–TO splitting, so if the real crystal has a gap, the top of each band of modes may be too low.", "The forces are those of its calculated ferromagnetic order at 0 K.", "The remaining notes are on the crystal's structure and ground state.", "The ground state's Fermi level lies about 0.3 eV below a gap of about 1.7 eV, with 2 holes between them for every 19 atoms."]}, "run_times": {"this_property": ["r²SCAN single point, 134 runs (spin-polarised): from 20 s (19 atoms, 160 k-points) to 9.9 min (38 atoms, 216 k-points) on 16 vCPUs, summing to 6.6 h.", "phonopy, phonon spectrum and thermal properties from given force constants (19 atoms): 3 s on 4 vCPUs (AMD EPYC).", "phonopy, phonon density of states from given force constants (19 atoms): 2 s on 4 vCPUs (AMD EPYC).", "phonopy, phonon dispersion from given force constants (19 atoms): 2 s on 4 vCPUs (AMD EPYC).", "Together these used 106 vCPU-hours."]}}